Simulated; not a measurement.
{"formula": "YMn2C2", "space_group": "Fddd", "property": "altermagnetism and spin splitting", "method": {"name": "r²SCAN", "program": "dft", "known_error": "Its classing of a given order agreed with a second analysis for all 137 antiferromagnets in our tests, so it is as sure as the calculated order and structure."}, "notes": ["The remaining notes are on the crystal's structure and ground state.", "r²SCAN can give a metal moments that are too large, or that the real one lacks, and can choose the wrong order."], "structure": {"origin_choice": 2, "cell": {"a": 6.29, "b": 8.584, "c": 8.828}, "sites": [["Y", "8a", 0.125, 0.125, 0.125], ["Mn", "16g", 0.125, 0.125, 0.49], ["C", "16f", 0.125, 0.426, 0.125]], "relaxed_in": "r²SCAN", "starting_structure": "a calculated one from the Open Quantum Materials Database"}, "values": {"is_altermagnet": false, "largest_spin_moment_within_a_sphere_μB": 1.88, "best_other_order_less_best_altermagnet_meV_per_magnetic_atom": -114}, "ground_state": {"method": "r²SCAN", "program": "dft", "energy_above_hull_meV_per_atom": 69, "magnetic_order": "antiferromagnetic"}, "notes_on_the_results": {"notes": ["In the calculated order, spins are opposed in all of the Mn–Mn pairs at 2.38 Å and in all at 2.67 Å. The real crystal's pattern can be another.", "It isn't an altermagnet, since an inversion takes one spin's atoms to the other's, which makes the two spins' bands the same at every k-point. Of the orders that were searched, the best altermagnet lies 114 meV per Mn higher. That compares the best order of each sort on the structure and k-points of the search's rougher runs, and so leaves out what each gains by relaxing."]}}